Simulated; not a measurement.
{"series": "A film of wurtzite Al₀.₆₇Sc₀.₃₃N (0001), 8 cation planes thick, between Ti-ended TiN(111) electrodes", "what_changes": "the film's strain in its plane", "about": "These values are gathered from the members' own records, and the series may have further members that aren't given here. A pair of members is compared in the methods that have both. The methods disagree on it if two put it in opposite orders, each by more than any stated margin, and it's otherwise too close to tell if one is within that margin. Signs are counted likewise. A percentage is null where the mean size is within the margin. Agreement between methods doesn't show that they're right.", "quantities": [{"quantity": "the electron barrier at the top electrode, with the polarisation pointing towards it, with HSE06's band edges, in eV", "methods_and_checks": ["Each is a shorted, periodic stack at 0 K, relaxed in r²SCAN+rVV10 in VASP from one domain, with interfaces that the learned potential PET-MAD proposed. The other methods are single points on that structure. The electrodes are strained onto the film, by amounts and in cells that can differ between members. An alloy is one ordered arrangement. A stack with an electrode of pure Fe, Co or Ni has collinear spin, and any other has no spin, even if it's magnetic. A barrier is the distance from the Fermi level to the film's band edge, extrapolated to its outermost cations along the straight line of the electrostatic potential at its middle's atoms, whose slope is the field. In a polar (001) fluorite that line is fitted with a tail from each face, which falls to 31% a plane, so its field is the one that the middle would have without the faces' distortions. The values with HSE06's edges are r²SCAN+rVV10's, moved by HSE06's shift of the edge in the film's bulk, so for one bulk their changes are r²SCAN+rVV10's own. These ideal interfaces miss our marks against measured ones, which are rough, oxidised and full of defects. Our 52 barriers with HSE06's edges are a mean of 0.6 eV (28%) off, counting three that we couldn't calculate as wholly wrong, and their changes between electrodes 0.47 eV (94%), with 71% of signs right. In GaN the Fermi level always came out too near the valence band, by up to 1.2 eV. In our own tests, HSE06 in the whole stack differed from its edges alone by a mean of 0.15 eV, and by up to 0.7 (25%). An electrode twice as thick moved two stacks' barriers by up to 0.07 eV (3%), and Quantum ESPRESSO matched VASP's PBEsol barriers to a mean of 0.01 eV (under 1%). Faces of nearly the same energy can have very different barriers, and the search can miss a lower one. Between HfO₂, Hf₀.₅Zr₀.₅O₂ and ZrO₂ on one electrode, beyond the usual shift between those films, 30% of the barriers differed by over 0.25 eV (14% of their mean), and the worst by 2.5 eV, which can reverse the change on switching. So such a difference may come from the face that was found, and not from the film or electrode."], "members": [{"member": "at −2% strain", "HSE06's edges on r²SCAN+rVV10's line-up": 2.44}, {"member": "at −1% strain", "HSE06's edges on r²SCAN+rVV10's line-up": 2.28}, {"member": "at the polar bulk's lattice", "HSE06's edges on r²SCAN+rVV10's line-up": 2.12}, {"member": "at +1% strain", "HSE06's edges on r²SCAN+rVV10's line-up": 1.98}, {"member": "at +2% strain", "note": "It has doubts on a band edge that may pin a lower method.", "HSE06's edges on r²SCAN+rVV10's line-up": 1.83}]}, {"quantity": "the electron barrier at the top electrode, with the polarisation pointing towards it, in eV", "methods_and_checks": ["Each is a shorted, periodic stack at 0 K, relaxed in r²SCAN+rVV10 in VASP from one domain, with interfaces that the learned potential PET-MAD proposed. The other methods are single points on that structure. The electrodes are strained onto the film, by amounts and in cells that can differ between members. An alloy is one ordered arrangement. A stack with an electrode of pure Fe, Co or Ni has collinear spin, and any other has no spin, even if it's magnetic. A barrier is the distance from the Fermi level to the film's band edge, extrapolated to its outermost cations along the straight line of the electrostatic potential at its middle's atoms, whose slope is the field. In a polar (001) fluorite that line is fitted with a tail from each face, which falls to 31% a plane, so its field is the one that the middle would have without the faces' distortions. These ideal interfaces miss our marks against measured ones, which are rough, oxidised and full of defects. Our 52 barriers with HSE06's edges are a mean of 0.6 eV (28%) off, counting three that we couldn't calculate as wholly wrong, and their changes between electrodes 0.47 eV (94%), with 71% of signs right. In GaN the Fermi level always came out too near the valence band, by up to 1.2 eV. In our own tests, HSE06 in the whole stack differed from its edges alone by a mean of 0.15 eV, and by up to 0.7 (25%). An electrode twice as thick moved two stacks' barriers by up to 0.07 eV (3%), and Quantum ESPRESSO matched VASP's PBEsol barriers to a mean of 0.01 eV (under 1%). Faces of nearly the same energy can have very different barriers, and the search can miss a lower one. Between HfO₂, Hf₀.₅Zr₀.₅O₂ and ZrO₂ on one electrode, beyond the usual shift between those films, 30% of the barriers differed by over 0.25 eV (14% of their mean), and the worst by 2.5 eV, which can reverse the change on switching. So such a difference may come from the face that was found, and not from the film or electrode."], "members": [{"member": "at −2% strain", "r²SCAN+rVV10": 2.12, "PBEsol": 1.81, "LDA": 1.75, "RPBE": 1.93, "TASK": 2.48}, {"member": "at −1% strain", "r²SCAN+rVV10": 1.94, "PBEsol": 1.65, "LDA": 1.6, "RPBE": 1.77, "TASK": 2.29}, {"member": "at the polar bulk's lattice", "r²SCAN+rVV10": 1.78, "PBEsol": 1.51, "LDA": 1.45, "RPBE": 1.62, "TASK": 2.12}, {"member": "at +1% strain", "r²SCAN+rVV10": 1.66, "PBEsol": 1.39, "LDA": 1.33, "RPBE": 1.5, "TASK": 1.99}, {"member": "at +2% strain", "note": "It has doubts on a band edge that may pin a lower method.", "r²SCAN+rVV10": 1.5, "PBEsol": 1.24, "LDA": 1.18, "RPBE": 1.34, "TASK": 1.83}], "agreement": {"margin": 0.05, "all methods": {"on_each_member's_sign": {"agree": 5, "disagree": 0}, "on_each_pair's_order": {"agree": 10, "disagree": 0}}, "PBEsol against r²SCAN+rVV10": {"on_each_member's_sign": {"agree": 5, "disagree": 0}, "on_each_pair's_order": {"agree": 10, "disagree": 0}, "mean_difference": -0.28, "mean_absolute_difference_as_percent_of_the_mean_size": 15.6, "mean_absolute_difference_in_changes_between_members_as_percent_of_their_mean_size": 7.9}, "LDA against r²SCAN+rVV10": {"on_each_member's_sign": {"agree": 5, "disagree": 0}, "on_each_pair's_order": {"agree": 10, "disagree": 0}, "mean_difference": -0.338, "mean_absolute_difference_as_percent_of_the_mean_size": 18.8, "mean_absolute_difference_in_changes_between_members_as_percent_of_their_mean_size": 7.2}, "RPBE against r²SCAN+rVV10": {"on_each_member's_sign": {"agree": 5, "disagree": 0}, "on_each_pair's_order": {"agree": 10, "disagree": 0}, "mean_difference": -0.168, "mean_absolute_difference_as_percent_of_the_mean_size": 9.3, "mean_absolute_difference_in_changes_between_members_as_percent_of_their_mean_size": 4.6}, "TASK against r²SCAN+rVV10": {"on_each_member's_sign": {"agree": 5, "disagree": 0}, "on_each_pair's_order": {"agree": 10, "disagree": 0}, "mean_difference": 0.342, "mean_absolute_difference_as_percent_of_the_mean_size": 19.0, "mean_absolute_difference_in_changes_between_members_as_percent_of_their_mean_size": 5.3}}}, {"quantity": "the electron barrier at the top electrode, with the polarisation pointing away from it, with HSE06's band edges, in eV", "methods_and_checks": ["Each is a shorted, periodic stack at 0 K, relaxed in r²SCAN+rVV10 in VASP from one domain, with interfaces that the learned potential PET-MAD proposed. The other methods are single points on that structure. The electrodes are strained onto the film, by amounts and in cells that can differ between members. An alloy is one ordered arrangement. A stack with an electrode of pure Fe, Co or Ni has collinear spin, and any other has no spin, even if it's magnetic. A barrier is the distance from the Fermi level to the film's band edge, extrapolated to its outermost cations along the straight line of the electrostatic potential at its middle's atoms, whose slope is the field. In a polar (001) fluorite that line is fitted with a tail from each face, which falls to 31% a plane, so its field is the one that the middle would have without the faces' distortions. The values with HSE06's edges are r²SCAN+rVV10's, moved by HSE06's shift of the edge in the film's bulk, so for one bulk their changes are r²SCAN+rVV10's own. These ideal interfaces miss our marks against measured ones, which are rough, oxidised and full of defects. Our 52 barriers with HSE06's edges are a mean of 0.6 eV (28%) off, counting three that we couldn't calculate as wholly wrong, and their changes between electrodes 0.47 eV (94%), with 71% of signs right. In GaN the Fermi level always came out too near the valence band, by up to 1.2 eV. In our own tests, HSE06 in the whole stack differed from its edges alone by a mean of 0.15 eV, and by up to 0.7 (25%). An electrode twice as thick moved two stacks' barriers by up to 0.07 eV (3%), and Quantum ESPRESSO matched VASP's PBEsol barriers to a mean of 0.01 eV (under 1%). Faces of nearly the same energy can have very different barriers, and the search can miss a lower one. Between HfO₂, Hf₀.₅Zr₀.₅O₂ and ZrO₂ on one electrode, beyond the usual shift between those films, 30% of the barriers differed by over 0.25 eV (14% of their mean), and the worst by 2.5 eV, which can reverse the change on switching. So such a difference may come from the face that was found, and not from the film or electrode."], "members": [{"member": "at −2% strain", "HSE06's edges on r²SCAN+rVV10's line-up": 1.24}, {"member": "at −1% strain", "HSE06's edges on r²SCAN+rVV10's line-up": 1.17}, {"member": "at the polar bulk's lattice", "HSE06's edges on r²SCAN+rVV10's line-up": 1.08}, {"member": "at +1% strain", "HSE06's edges on r²SCAN+rVV10's line-up": 0.94}, {"member": "at +2% strain", "note": "It has doubts on a band edge that may pin a lower method.", "HSE06's edges on r²SCAN+rVV10's line-up": 0.78}]}, {"quantity": "the electron barrier at the top electrode, with the polarisation pointing away from it, in eV", "methods_and_checks": ["Each is a shorted, periodic stack at 0 K, relaxed in r²SCAN+rVV10 in VASP from one domain, with interfaces that the learned potential PET-MAD proposed. The other methods are single points on that structure. The electrodes are strained onto the film, by amounts and in cells that can differ between members. An alloy is one ordered arrangement. A stack with an electrode of pure Fe, Co or Ni has collinear spin, and any other has no spin, even if it's magnetic. A barrier is the distance from the Fermi level to the film's band edge, extrapolated to its outermost cations along the straight line of the electrostatic potential at its middle's atoms, whose slope is the field. In a polar (001) fluorite that line is fitted with a tail from each face, which falls to 31% a plane, so its field is the one that the middle would have without the faces' distortions. These ideal interfaces miss our marks against measured ones, which are rough, oxidised and full of defects. Our 52 barriers with HSE06's edges are a mean of 0.6 eV (28%) off, counting three that we couldn't calculate as wholly wrong, and their changes between electrodes 0.47 eV (94%), with 71% of signs right. In GaN the Fermi level always came out too near the valence band, by up to 1.2 eV. In our own tests, HSE06 in the whole stack differed from its edges alone by a mean of 0.15 eV, and by up to 0.7 (25%). An electrode twice as thick moved two stacks' barriers by up to 0.07 eV (3%), and Quantum ESPRESSO matched VASP's PBEsol barriers to a mean of 0.01 eV (under 1%). Faces of nearly the same energy can have very different barriers, and the search can miss a lower one. Between HfO₂, Hf₀.₅Zr₀.₅O₂ and ZrO₂ on one electrode, beyond the usual shift between those films, 30% of the barriers differed by over 0.25 eV (14% of their mean), and the worst by 2.5 eV, which can reverse the change on switching. So such a difference may come from the face that was found, and not from the film or electrode."], "members": [{"member": "at −2% strain", "r²SCAN+rVV10": 0.92, "PBEsol": 0.72, "LDA": 0.7, "RPBE": 0.81, "TASK": 1.2}, {"member": "at −1% strain", "r²SCAN+rVV10": 0.83, "PBEsol": 0.64, "LDA": 0.62, "RPBE": 0.73, "TASK": 1.1}, {"member": "at the polar bulk's lattice", "r²SCAN+rVV10": 0.74, "PBEsol": 0.56, "LDA": 0.54, "RPBE": 0.64, "TASK": 0.99}, {"member": "at +1% strain", "r²SCAN+rVV10": 0.61, "PBEsol": 0.45, "LDA": 0.42, "RPBE": 0.53, "TASK": 0.84}, {"member": "at +2% strain", "note": "It has doubts on a band edge that may pin a lower method.", "r²SCAN+rVV10": 0.45, "PBEsol": 0.3, "LDA": 0.28, "RPBE": 0.37, "TASK": 0.66}], "agreement": {"margin": 0.05, "all methods": {"on_each_member's_sign": {"agree": 5, "disagree": 0}, "on_each_pair's_order": {"agree": 10, "disagree": 0}}, "PBEsol against r²SCAN+rVV10": {"on_each_member's_sign": {"agree": 5, "disagree": 0}, "on_each_pair's_order": {"agree": 10, "disagree": 0}, "mean_difference": -0.176, "mean_absolute_difference_as_percent_of_the_mean_size": 24.8, "mean_absolute_difference_in_changes_between_members_as_percent_of_their_mean_size": 11.2}, "LDA against r²SCAN+rVV10": {"on_each_member's_sign": {"agree": 5, "disagree": 0}, "on_each_pair's_order": {"agree": 10, "disagree": 0}, "mean_difference": -0.198, "mean_absolute_difference_as_percent_of_the_mean_size": 27.9, "mean_absolute_difference_in_changes_between_members_as_percent_of_their_mean_size": 10.3}, "RPBE against r²SCAN+rVV10": {"on_each_member's_sign": {"agree": 5, "disagree": 0}, "on_each_pair's_order": {"agree": 10, "disagree": 0}, "mean_difference": -0.094, "mean_absolute_difference_as_percent_of_the_mean_size": 13.2, "mean_absolute_difference_in_changes_between_members_as_percent_of_their_mean_size": 6.9}, "TASK against r²SCAN+rVV10": {"on_each_member's_sign": {"agree": 5, "disagree": 0}, "on_each_pair's_order": {"agree": 10, "disagree": 0}, "mean_difference": 0.248, "mean_absolute_difference_as_percent_of_the_mean_size": 34.9, "mean_absolute_difference_in_changes_between_members_as_percent_of_their_mean_size": 15.5}}}, {"quantity": "the upward polarisation in the film's middle, as a share of the bulk's at the same strain, after relaxing from the upward state", "methods_and_checks": ["Each is a shorted, periodic stack at 0 K, relaxed in r²SCAN+rVV10 in VASP from one domain, with interfaces that the learned potential PET-MAD proposed. The other methods are single points on that structure. The electrodes are strained onto the film, by amounts and in cells that can differ between members. An alloy is one ordered arrangement. A stack with an electrode of pure Fe, Co or Ni has collinear spin, and any other has no spin, even if it's magnetic. The barriers' changes on switching also miss our mark. Eight are a mean of 0.7 eV (130%) from measured ones, which is worse than guessing no change. SrRuO₃'s screening length on BaTiO₃ is 2.1 and 3.4 times two measured ones. An electrode twice as thick moved two stacks' changes by 0.05 eV (14 and 10%). Faces of nearly the same energy can have very different barriers, and the search can miss a lower one. Between HfO₂, Hf₀.₅Zr₀.₅O₂ and ZrO₂ on one electrode, beyond the usual shift between those films, 30% of the barriers differed by over 0.25 eV (14% of their mean), and the worst by 2.5 eV, which can reverse the change on switching. So such a difference may come from the face that was found, and not from the film or electrode."], "members": [{"member": "at −2% strain", "r²SCAN+rVV10": 1.04}, {"member": "at −1% strain", "r²SCAN+rVV10": 1.05}, {"member": "at the polar bulk's lattice", "r²SCAN+rVV10": 1.06}, {"member": "at +1% strain", "r²SCAN+rVV10": 1.08}, {"member": "at +2% strain", "note": "It has doubts on a band edge that may pin a lower method.", "r²SCAN+rVV10": 1.1}]}, {"quantity": "the top electrode's electron barrier with the polarisation pointing away from it, less that with it pointing towards it, in eV", "methods_and_checks": ["Each is a shorted, periodic stack at 0 K, relaxed in r²SCAN+rVV10 in VASP from one domain, with interfaces that the learned potential PET-MAD proposed. The other methods are single points on that structure. The electrodes are strained onto the film, by amounts and in cells that can differ between members. An alloy is one ordered arrangement. A stack with an electrode of pure Fe, Co or Ni has collinear spin, and any other has no spin, even if it's magnetic. A barrier is the distance from the Fermi level to the film's band edge, extrapolated to its outermost cations along the straight line of the electrostatic potential at its middle's atoms, whose slope is the field. In a polar (001) fluorite that line is fitted with a tail from each face, which falls to 31% a plane, so its field is the one that the middle would have without the faces' distortions. A cubic electrode on a perovskite starts from one registry in both polarities, and otherwise each polarity has its own lowest interfaces. A change in their bonding can outweigh the imperfect screening, and reverse the sign. The barriers' changes on switching also miss our mark. Eight are a mean of 0.7 eV (130%) from measured ones, which is worse than guessing no change. SrRuO₃'s screening length on BaTiO₃ is 2.1 and 3.4 times two measured ones. An electrode twice as thick moved two stacks' changes by 0.05 eV (14 and 10%). Faces of nearly the same energy can have very different barriers, and the search can miss a lower one. Between HfO₂, Hf₀.₅Zr₀.₅O₂ and ZrO₂ on one electrode, beyond the usual shift between those films, 30% of the barriers differed by over 0.25 eV (14% of their mean), and the worst by 2.5 eV, which can reverse the change on switching. So such a difference may come from the face that was found, and not from the film or electrode."], "members": [{"member": "at −2% strain", "r²SCAN+rVV10": -1.2, "PBEsol": -1.08, "LDA": -1.05, "RPBE": -1.12, "TASK": -1.28}, {"member": "at −1% strain", "r²SCAN+rVV10": -1.11, "PBEsol": -1.01, "LDA": -0.98, "RPBE": -1.04, "TASK": -1.2}, {"member": "at the polar bulk's lattice", "r²SCAN+rVV10": -1.04, "PBEsol": -0.95, "LDA": -0.92, "RPBE": -0.98, "TASK": -1.12}, {"member": "at +1% strain", "r²SCAN+rVV10": -1.04, "PBEsol": -0.94, "LDA": -0.91, "RPBE": -0.97, "TASK": -1.14}, {"member": "at +2% strain", "note": "It has doubts on a band edge that may pin a lower method.", "r²SCAN+rVV10": -1.05, "PBEsol": -0.94, "LDA": -0.9, "RPBE": -0.97, "TASK": -1.17}], "agreement": {"margin": 0.05, "all methods": {"on_each_member's_sign": {"agree": 5, "disagree": 0}, "on_each_pair's_order": {"agree": 6, "disagree": 0, "too_close_to_tell": 4}}, "PBEsol against r²SCAN+rVV10": {"on_each_member's_sign": {"agree": 5, "disagree": 0}, "on_each_pair's_order": {"agree": 7, "disagree": 0, "too_close_to_tell": 3}, "mean_difference": 0.104, "mean_absolute_difference_as_percent_of_the_mean_size": 9.6, "mean_absolute_difference_in_changes_between_members_as_percent_of_their_mean_size": 17.9}, "LDA against r²SCAN+rVV10": {"on_each_member's_sign": {"agree": 5, "disagree": 0}, "on_each_pair's_order": {"agree": 7, "disagree": 0, "too_close_to_tell": 3}, "mean_difference": 0.136, "mean_absolute_difference_as_percent_of_the_mean_size": 12.5, "mean_absolute_difference_in_changes_between_members_as_percent_of_their_mean_size": 20.5}, "RPBE against r²SCAN+rVV10": {"on_each_member's_sign": {"agree": 5, "disagree": 0}, "on_each_pair's_order": {"agree": 7, "disagree": 0, "too_close_to_tell": 3}, "mean_difference": 0.072, "mean_absolute_difference_as_percent_of_the_mean_size": 6.6, "mean_absolute_difference_in_changes_between_members_as_percent_of_their_mean_size": 12.8}, "TASK against r²SCAN+rVV10": {"on_each_member's_sign": {"agree": 5, "disagree": 0}, "on_each_pair's_order": {"agree": 6, "disagree": 0, "too_close_to_tell": 4}, "mean_difference": -0.094, "mean_absolute_difference_as_percent_of_the_mean_size": 8.6, "mean_absolute_difference_in_changes_between_members_as_percent_of_their_mean_size": 25.6}}}, {"quantity": "the top electrode's effective screening length, in Å", "methods_and_checks": ["Each is a shorted, periodic stack at 0 K, relaxed in r²SCAN+rVV10 in VASP from one domain, with interfaces that the learned potential PET-MAD proposed. The other methods are single points on that structure. The electrodes are strained onto the film, by amounts and in cells that can differ between members. An alloy is one ordered arrangement. A stack with an electrode of pure Fe, Co or Ni has collinear spin, and any other has no spin, even if it's magnetic. A barrier is the distance from the Fermi level to the film's band edge, extrapolated to its outermost cations along the straight line of the electrostatic potential at its middle's atoms, whose slope is the field. In a polar (001) fluorite that line is fitted with a tail from each face, which falls to 31% a plane, so its field is the one that the middle would have without the faces' distortions. The effective screening length is ε₀ times the barrier's change on switching, over the displacement field's. A cubic electrode on a perovskite starts from one registry in both polarities, and otherwise each polarity has its own lowest interfaces. A change in their bonding can outweigh the imperfect screening, and reverse the sign. The barriers' changes on switching also miss our mark. Eight are a mean of 0.7 eV (130%) from measured ones, which is worse than guessing no change. SrRuO₃'s screening length on BaTiO₃ is 2.1 and 3.4 times two measured ones. An electrode twice as thick moved two stacks' changes by 0.05 eV (14 and 10%). Faces of nearly the same energy can have very different barriers, and the search can miss a lower one. Between HfO₂, Hf₀.₅Zr₀.₅O₂ and ZrO₂ on one electrode, beyond the usual shift between those films, 30% of the barriers differed by over 0.25 eV (14% of their mean), and the worst by 2.5 eV, which can reverse the change on switching. So such a difference may come from the face that was found, and not from the film or electrode."], "members": [{"member": "at −2% strain", "r²SCAN+rVV10": -0.041}, {"member": "at −1% strain", "r²SCAN+rVV10": -0.04}, {"member": "at the polar bulk's lattice", "r²SCAN+rVV10": -0.04}, {"member": "at +1% strain", "r²SCAN+rVV10": -0.042}, {"member": "at +2% strain", "note": "It has doubts on a band edge that may pin a lower method.", "r²SCAN+rVV10": -0.045}]}, {"quantity": "the field along the polarisation, in MV/cm", "methods_and_checks": ["Each is a shorted, periodic stack at 0 K, relaxed in r²SCAN+rVV10 in VASP from one domain, with interfaces that the learned potential PET-MAD proposed. The other methods are single points on that structure. The electrodes are strained onto the film, by amounts and in cells that can differ between members. An alloy is one ordered arrangement. A stack with an electrode of pure Fe, Co or Ni has collinear spin, and any other has no spin, even if it's magnetic. A barrier is the distance from the Fermi level to the film's band edge, extrapolated to its outermost cations along the straight line of the electrostatic potential at its middle's atoms, whose slope is the field. In a polar (001) fluorite that line is fitted with a tail from each face, which falls to 31% a plane, so its field is the one that the middle would have without the faces' distortions. A cubic electrode on a perovskite starts from one registry in both polarities, and otherwise each polarity has its own lowest interfaces. A change in their bonding can outweigh the imperfect screening, and reverse the sign. The barriers' changes on switching also miss our mark. Eight are a mean of 0.7 eV (130%) from measured ones, which is worse than guessing no change. SrRuO₃'s screening length on BaTiO₃ is 2.1 and 3.4 times two measured ones. An electrode twice as thick moved two stacks' changes by 0.05 eV (14 and 10%). Faces of nearly the same energy can have very different barriers, and the search can miss a lower one. Between HfO₂, Hf₀.₅Zr₀.₅O₂ and ZrO₂ on one electrode, beyond the usual shift between those films, 30% of the barriers differed by over 0.25 eV (14% of their mean), and the worst by 2.5 eV, which can reverse the change on switching. So such a difference may come from the face that was found, and not from the film or electrode."], "members": [{"member": "at −2% strain", "r²SCAN+rVV10": 6.73, "PBEsol": 6.09, "LDA": 5.91, "RPBE": 6.3, "TASK": 7.19}, {"member": "at −1% strain", "r²SCAN+rVV10": 6.29, "PBEsol": 5.73, "LDA": 5.56, "RPBE": 5.92, "TASK": 6.78}, {"member": "at the polar bulk's lattice", "r²SCAN+rVV10": 5.96, "PBEsol": 5.42, "LDA": 5.25, "RPBE": 5.6, "TASK": 6.43}, {"member": "at +1% strain", "r²SCAN+rVV10": 6.04, "PBEsol": 5.43, "LDA": 5.25, "RPBE": 5.61, "TASK": 6.62}, {"member": "at +2% strain", "note": "It has doubts on a band edge that may pin a lower method.", "r²SCAN+rVV10": 6.15, "PBEsol": 5.49, "LDA": 5.3, "RPBE": 5.68, "TASK": 6.85}], "agreement": {"margin": 0.3, "all methods": {"on_each_member's_sign": {"agree": 5, "disagree": 0}, "on_each_pair's_order": {"agree": 5, "disagree": 0, "too_close_to_tell": 5}}, "PBEsol against r²SCAN+rVV10": {"on_each_member's_sign": {"agree": 5, "disagree": 0}, "on_each_pair's_order": {"agree": 5, "disagree": 0, "too_close_to_tell": 5}, "mean_difference": -0.602, "mean_absolute_difference_as_percent_of_the_mean_size": 9.7, "mean_absolute_difference_in_changes_between_members_as_percent_of_their_mean_size": 17.9}, "LDA against r²SCAN+rVV10": {"on_each_member's_sign": {"agree": 5, "disagree": 0}, "on_each_pair's_order": {"agree": 5, "disagree": 0, "too_close_to_tell": 5}, "mean_difference": -0.78, "mean_absolute_difference_as_percent_of_the_mean_size": 12.5, "mean_absolute_difference_in_changes_between_members_as_percent_of_their_mean_size": 20.7}, "RPBE against r²SCAN+rVV10": {"on_each_member's_sign": {"agree": 5, "disagree": 0}, "on_each_pair's_order": {"agree": 5, "disagree": 0, "too_close_to_tell": 5}, "mean_difference": -0.412, "mean_absolute_difference_as_percent_of_the_mean_size": 6.6, "mean_absolute_difference_in_changes_between_members_as_percent_of_their_mean_size": 15.6}, "TASK against r²SCAN+rVV10": {"on_each_member's_sign": {"agree": 5, "disagree": 0}, "on_each_pair's_order": {"agree": 5, "disagree": 0, "too_close_to_tell": 5}, "mean_difference": 0.54, "mean_absolute_difference_as_percent_of_the_mean_size": 8.7, "mean_absolute_difference_in_changes_between_members_as_percent_of_their_mean_size": 33.0}}}]}